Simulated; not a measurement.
{"formula": "Ru2Si3", "space_group": "Pbcn", "property": "point defect", "of": {"defect": "As on Si's site", "site": ["Si", "8d", 0.1328, 0.3972, 0.3964]}, "method": {"name": "r²SCAN supercell at one k-point, searched from several starting structures in PBEsol, corrected for its size, and set against HSE06's band edges, with the energies of the states that are stable or nearly so from a larger supercell of 160 atoms", "program": "VASP 6.6.1, with our DFT code for the band edges and the permittivity, and pydefect 0.10.1 for the correction", "known_error": "Twenty donors' levels were 0.15 eV from measured ones on average, but the seven deeper than 0.1 eV were 0.4 off and the worst 1.4; formation energies were 0.5 eV off for Schottky and Frenkel pairs, nearly all in halides, and a like calculation of neutral oxygen vacancies was 0.8 eV off; those tests had no larger supercell."}, "notes": ["Only the nearest neighbours are listed, so longer bonds may be left out. An element's sites are numbered in the order in which the structure lists them.", "The remaining notes are on the crystal's structure and ground state.", "In an intermetallic compound, boride, carbide or silicide of a transition metal, the gap in r²SCAN can be too wide as well as too narrow."], "caution": "Some of these results are doubtful; see the notes after them.", "values": {"host_band_gap_eV": 1.09, "stable_charges": [1, 0], "further_charges_may_be_stable": true, "transition_levels": [{"charges": "+1/0", "above_valence_band_eV": 1.09, "below_conduction_band_eV": 0.01, "kind": "shallow donor"}], "formation_energy_with_fermi_level_at_valence_band_top_eV": {"+1": -0.01, "0": 1.08}, "formation_energy_with_fermi_level_in_mid_gap_eV": 0.54, "growth_for_these_energies": {"favours_the_defect": "most", "chemical_potentials_from_elements_at_0_K_eV": {"As": -0.26, "Si": -0.48}, "in_equilibrium_with": ["solid RuSi from the Materials Project", "solid RuAs₂ from the Materials Project"]}}, "structure": {"cell": {"a": 11.084, "b": 8.946, "c": 5.536}, "sites": [["Ru", "4c", 0, 0.0399, 0.25], ["Ru", "4c", 0, 0.5761, 0.25], ["Ru", "8d", 0.2456, 0.1877, 0.2372], ["Si", "8d", 0.0739, 0.2062, 0.9428], ["Si", "8d", 0.1328, 0.3972, 0.3964], ["Si", "8d", 0.1792, 0.0631, 0.5869]], "relaxed_in": "r²SCAN", "starting_structure": "a calculated one from the Materials Project"}, "ground_state": {"method": "r²SCAN", "program": "our DFT code", "energy_above_hull_meV_per_atom": 0, "magnetic_order": "none"}, "notes_on_the_results": {"notes": ["Charges from +1 to −1 were calculated, in a supercell of 80 atoms whose images lie 10.5 Å apart. There, at one mean-value k-point, away from Γ, VASP relaxed 49 defect structures with PBEsol, and then, with r²SCAN, the best at each charge that the defect held. A relaxation stops, often at its first step in the second functional, once it is predicted to gain under 4 meV more in the first or 8 meV in the second, and that gain is counted. One that runs out of steps may have up to 50 meV left. The size correction (after Kumagai and Oba) uses a static permittivity of 45 to 81 by axis. Each of three sites of Si had its own search through the charges. The numbers here are for the site Si2, on which the defect costs least in r²SCAN, to within 0.05 eV, at a charge of +1.", "Aligned by the mean electrostatic potential, HSE06's valence-band top lies 0.25 eV below r²SCAN's, and its conduction-band bottom 0.15 eV above r²SCAN's, whose gap is 0.69 eV with the supercell's settings. Unless it is said below, a deep level stays put while those edges move, so its depth changes by that edge's shift.", "With r²SCAN, VASP also relaxed the states that are stable or nearly so in a larger supercell, of 160 atoms whose images lie 14.2 Å apart, and corrected them likewise. That changed their energies by 0.00 eV at +1 and −0.09 eV at 0. The results include those changes, while the structures and any other state's energy are the first cell's. Counting from the valence-band top, the first cell alone gave (+1/0) shallow, under 0.01 eV from the conduction-band bottom by a hydrogen-like model.", "The level (+1/0) is shallow: no deeper state of its electron was found by a search that began in PBEsol, and a hydrogen-like model with a calculated band mass of 1.2 free-electron masses binds it by under 0.01 eV.", "At a charge of +1, it has 4 Ru at 2.34 to 2.48 Å and 2 Si at 2.77 to 2.80 Å, where Si had 4 Ru at 2.32 to 2.46 Å and 2 Si at 2.72 to 2.77 Å.", "This method can miss carriers that trap themselves on low-spin Co in its oxides, so it may miss one on Ru here, and a shallow level may in truth be deep. At a charge of −1 the extra electrons spread widely from each of the search's usual starting structures that settled in PBEsol, whose conduction band lies too low. So four distorted starting structures were relaxed again at a k-point where that band lies 0.16 eV higher. The lowest structure that kept those electrons localised gave no such state back at the usual k-point, with its atoms held. A DX centre isn't ruled out.", "The levels on the other sites are only for information, and are from r²SCAN's energies in the first supercell, counted from HSE06's valence-band top. On Si1 it costs 0.10 eV more in mid-gap, and has (+1/0) shallow, under 0.01 eV from the conduction-band bottom by a hydrogen-like model. On Si3 it costs 0.27 eV more in mid-gap, and has (+1/0) shallow, under 0.01 eV from the conduction-band bottom by a hydrogen-like model.", "These numbers aren't settled, and are only for information. With the Fermi level at the valence-band top, the formation energy came out at 2.58 eV at a charge of −1.", "With the Fermi level less than 0.01 eV above the valence-band top its energy is below zero, so it would form until it had pushed the Fermi level back.", "The remaining notes are on the crystal's structure and ground state.", "Learned potentials relaxed some other structures of this formula and put them higher, and DFT didn't calculate them, so one may still be lower."]}, "run_times": {"this_property": ["Our DFT code, r²SCAN single point (40 atoms, 16 k-points): 28 s on 4 vCPUs (AMD EPYC).", "Our DFT code, HSE06 single point with band energies (40 atoms, 45 k-points, bands at 4 k-points): 5.8 min on 32 vCPUs (AMD EPYC).", "Our DFT code, r²SCAN single point with band energies (40 atoms, 32 k-points, bands at 4 k-points): 14 s on 16 vCPUs (AMD EPYC).", "Our DFT code, r²SCAN DFPT Γ-point phonons, permittivity and Born charges with their ground state (40 atoms, 90 k-points, further k-points of its own for the field's response): 9.1 min on 16 vCPUs (AMD EPYC).", "pydefect, finite-size charge corrections, 49 runs: 2 to 3 s each on 4 vCPUs, summing to 1.8 min.", "Its runs, timed or not, include those on the perfect crystal, and any on an element, but not those behind its hull of competing phases."]}}